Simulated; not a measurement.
{"material": "amorphous Al₅₇Si₃₇Zr₆ oxide", "family": "amorphous high-κ oxides", "design": {"base": "Al", "second": "Si", "second_percent": 37, "third": "Zr", "third_percent": 6, "fourth": null, "fourth_percent": 0, "nitrogen": 0}, "nominal_atomic_percent": {"Al": 20.99, "O": 63.17, "Si": 13.63, "Zr": 2.21}, "method": "One cell of this glass, which learned potentials quenched from the melt and DFT then relaxed. One cell's values scatter about the glass's. Springs kept the hot anions from pairing. So fast a quench leaves more disorder than a real glass has, and the composition may really crystallise or unmix. VASP then calculated the cells in r²SCAN+rVV10 at one k-point, without spin. A cell counts as relaxed if no force is over 0.15 eV/Å. A learned potential proposes how the ions follow a strain or a field, and directions in which it slides are pinned. That can leave one cell's modulus a fifth too high. The moduli are Voigt's averages, an upper bound. Neighbours are counted within 1.32 times the cation's usual distance to its three nearest anions, and their means are over the cations. The mean bond length averages each kind of bond's median. The formation energy is from the elements' crystals and molecules, whose runs had their own cutoff and k-meshes, with no correction. The electrons' responses are plain r²SCAN's. The spectrum is of independent electrons on a finer mesh, with the empty bands raised by HSE06's shift. Tauc's line is fitted where α is 30,000 to 200,000 per cm, and no gap is given where it ends well below the cells' lowest transitions. The index is at 633 nm, from ε∞ in a finite field, with that spectrum's dispersion.", "check_against_measurements": {"summary": "Against measurements on dense films and bulk glasses of oxides and oxynitrides, this method's mean error, and its root-mean-square error in a change, were: density 1% low and 5% (45 cases); Young's modulus 18% low and 21% (29 cases); index 1% high and 3% (34 cases); dielectric constant κ 3% low and 37% (76 cases); Tauc gap 13% low and 23% (31 cases, and 1 with no value). Over amorphous materials of all sorts, they were 1% high and 2% for 50 bond lengths, and 1% high and 13% for 53 coordination numbers. No formation energy or thermal conductivity was compared.", "properties": {"density": {"bar": "met", "least_change_taken_as_resolved": "12%"}, "Young's modulus": {"bar": "missed, with an error in a change of 21% (23% among films), against a bar of 11% and 64% for predicting no change", "least_change_taken_as_resolved": "26%"}, "refractive index": {"bar": "missed, with an error in a change of 4.1% among films, against a bar of 3.5% and 19% for predicting no change", "least_change_taken_as_resolved": "7%"}, "dielectric constant κ": {"bar": "missed, with an error in a change of 37% (45% among films), against a bar of 15% and 90% for predicting no change", "least_change_taken_as_resolved": "57%"}, "Tauc gap": {"bar": "missed, with an error in a change of 23%, against a bar of 9% and 39% for predicting no change", "least_change_taken_as_resolved": "26%"}, "mean bond length": {"bar": "missed, with an error in a change of 2.7% among films, against a bar of 2% and 22% for predicting no change", "least_change_taken_as_resolved": "4%"}, "mean coordination number": {"bar": "missed, with an error in a change of 13% (15% among films), against a bar of 10% and 69% for predicting no change", "least_change_taken_as_resolved": "17%"}}}, "atoms_in_the_cell": {"Al": 22, "O": 65, "Si": 14, "Zr": 2}, "density_g_per_cm3": 3.081, "youngs_modulus_gpa": 124.773, "mean_coordination": 4.474, "mean_bond_length_angstrom": 1.782, "formation_energy_ev_per_atom": -3.121, "bulk_modulus_gpa": 91.645, "shear_modulus_gpa": 49.004, "failures": [], "structure_from_the_learned_potential": {"cubic_cell_side_angstrom": 10.618, "positions_angstrom": {"Al": [[4.598, 7.942, 9.183], [1.619, 6.3, 2.365], [8.733, 0.768, 10.535], [8.941, 3.585, 8.741], [3.047, 1.077, 1.173], [7.395, 8.018, 7.427], [3.508, 8.636, 1.089], [7.605, 4.979, 6.151], [7.235, 2.38, 6.34], [5.313, 1.063, 3.081], [0.316, 8.799, 1.008], [5.753, 9.085, 4.961], [5.49, 5.922, 0.996], [5.335, 3.751, 4.18], [10.277, 0.721, 2.085], [2.324, 4.96, 5.129], [0.932, 5.401, 7.606], [8.623, 8.686, 4.491], [3.146, 8.912, 6.322], [6.413, 5.496, 8.755], [2.016, 7.336, 9.064], [8.287, 4.645, 0.707]], "O": [[0.645, 7.196, 7.748], [4.979, 9.241, 0.05], [1.818, 7.903, 1.69], [3.938, 2.586, 7.192], [0.585, 8.304, 9.848], [6.473, 2.449, 3.233], [10.608, 1.018, 6.134], [4.488, 7.175, 1.915], [0.698, 5.543, 5.745], [3.399, 10.121, 2.34], [1.18, 1.138, 8.482], [1.789, 3.443, 4.371], [10.019, 4.591, 0.495], [7.421, 8.467, 0.543], [3.372, 7.768, 7.816], [4.259, 2.244, 4.05], [8.254, 1.681, 5.199], [2.495, 4.76, 6.984], [9.097, 2.11, 9.554], [1.717, 4.751, 1.474], [1.853, 9.812, 6.997], [4.117, 4.522, 5.348], [7.379, 8.725, 5.801], [2.323, 2.117, 2.351], [6.227, 8.682, 8.637], [6.223, 1.331, 7.233], [5.932, 10.257, 3.691], [7.746, 7.976, 3.164], [2.848, 6.082, 3.727], [0.86, 10.05, 2.559], [0.2, 2.243, 1.123], [2.475, 8.731, 4.577], [9.709, 7.588, 1.452], [9.978, 7.721, 4.977], [4.69, 9.599, 6.185], [8.696, 3.804, 2.462], [4.823, 1.612, 1.326], [5.099, 7.468, 4.545], [5.295, 5.162, 3.098], [2.63, 2.271, 10.271], [5.076, 4.759, 7.958], [7.21, 0.141, 10.013], [10.567, 4.181, 8.408], [8.127, 3.638, 7.217], [8.757, 7.759, 8.49], [5.582, 6.544, 9.904], [9.342, 10.216, 4.136], [7.037, 6.265, 7.236], [8.789, 5.381, 5.006], [1.802, 5.561, 9.302], [7.364, 6.052, 1.344], [3.208, 7.688, 10.256], [8.441, 1.18, 1.779], [5.424, 2.416, 9.454], [0.19, 5.729, 3.301], [7.794, 4.734, 9.58], [3.887, 0.508, 8.609], [2.427, 10.462, 0.025], [4.844, 4.327, 0.604], [6.488, 3.782, 5.479], [9.977, 10.301, 0.606], [2.255, 0.665, 4.473], [7.029, 3.094, 0.833], [10.088, 9.784, 7.9], [10.339, 1.815, 3.596]], "Si": [[2.495, 0.879, 9.37], [7.728, 2.54, 2.242], [4.017, 4.175, 6.972], [6.526, 9.349, 10.178], [9.627, 0.999, 4.85], [2.623, 2.124, 3.92], [2.192, 9.912, 3.549], [5.424, 2.871, 0.358], [0.639, 0.131, 7.304], [4.93, 1.647, 8.096], [8.122, 7.565, 1.674], [10.151, 6.168, 4.762], [10.249, 8.279, 8.493], [4.46, 6.533, 3.465]], "Zr": [[0.226, 3.603, 2.532], [1.099, 3.932, 10.255]]}}, "structure_relaxed_by_dft": {"cubic_cell_side_angstrom": 10.599, "positions_angstrom": {"Al": [[4.585, 7.926, 9.168], [1.62, 6.289, 2.35], [8.722, 0.768, 10.512], [8.914, 3.578, 8.717], [3.044, 1.087, 1.171], [7.373, 8.007, 7.422], [3.498, 8.639, 1.084], [7.573, 4.979, 6.133], [7.223, 2.382, 6.301], [5.29, 1.043, 3.075], [0.319, 8.788, 1.005], [5.737, 9.066, 4.964], [5.472, 5.906, 1.004], [5.319, 3.737, 4.149], [10.296, 0.744, 2.047], [2.322, 4.963, 5.124], [0.936, 5.386, 7.597], [8.605, 8.669, 4.495], [3.135, 8.89, 6.316], [6.401, 5.488, 8.747], [2.012, 7.312, 9.053], [8.269, 4.636, 0.716]], "O": [[0.635, 7.179, 7.734], [4.96, 9.238, 0.057], [1.817, 7.897, 1.694], [3.921, 2.568, 7.181], [0.591, 8.295, 9.83], [6.445, 2.438, 3.221], [10.587, 1.053, 6.134], [4.48, 7.177, 1.914], [0.693, 5.53, 5.739], [3.399, 10.118, 2.354], [1.183, 1.137, 8.477], [1.775, 3.446, 4.372], [10.001, 4.603, 0.507], [7.4, 8.463, 0.553], [3.363, 7.748, 7.797], [4.242, 2.233, 4.04], [8.261, 1.738, 5.144], [2.497, 4.76, 6.972], [9.089, 2.117, 9.544], [1.725, 4.739, 1.468], [1.837, 9.796, 6.972], [4.106, 4.504, 5.326], [7.362, 8.708, 5.799], [2.309, 2.112, 2.354], [6.21, 8.675, 8.626], [6.223, 1.32, 7.192], [5.934, 10.226, 3.691], [7.738, 7.95, 3.172], [2.839, 6.074, 3.718], [0.852, 10.028, 2.552], [0.222, 2.261, 1.093], [2.474, 8.702, 4.575], [9.693, 7.579, 1.444], [9.967, 7.712, 4.977], [4.675, 9.586, 6.185], [8.686, 3.792, 2.466], [4.821, 1.597, 1.321], [5.099, 7.44, 4.555], [5.28, 5.154, 3.069], [2.648, 2.251, 10.262], [5.08, 4.736, 7.942], [7.191, 0.158, 10.002], [10.541, 4.164, 8.391], [8.096, 3.638, 7.198], [8.731, 7.753, 8.489], [5.572, 6.533, 9.894], [9.331, 10.194, 4.168], [7.019, 6.26, 7.227], [8.764, 5.377, 4.993], [1.795, 5.543, 9.287], [7.345, 6.042, 1.347], [3.202, 7.672, 10.242], [8.447, 1.171, 1.779], [5.428, 2.388, 9.426], [0.192, 5.722, 3.29], [7.777, 4.72, 9.569], [3.887, 0.48, 8.589], [2.428, 10.425, 0.042], [4.842, 4.31, 0.588], [6.468, 3.781, 5.451], [9.98, 10.295, 0.58], [2.228, 0.66, 4.48], [7.026, 3.079, 0.834], [10.059, 9.779, 7.889], [10.353, 1.805, 3.569]], "Si": [[2.501, 0.859, 9.358], [7.718, 2.525, 2.25], [4.013, 4.16, 6.956], [6.506, 9.345, 10.166], [9.625, 1.013, 4.832], [2.602, 2.118, 3.926], [2.182, 9.89, 3.55], [5.423, 2.851, 0.348], [0.632, 0.144, 7.292], [4.93, 1.619, 8.067], [8.105, 7.55, 1.674], [10.133, 6.157, 4.754], [10.227, 8.269, 8.478], [4.45, 6.526, 3.458]], "Zr": [[0.234, 3.612, 2.534], [1.076, 3.9, 10.235]]}}, "run_times": ["melt and quench on the learned potential PET-MAD-S 1.6 (with VASP's single points, to correct its pressure), 6 runs (98 to 103 atoms): 5,318 to 6,305 s each on 4 vCPUs (AMD EPYC).", "r²SCAN+rVV10 relaxation in VASP, 6 runs (98 to 103 atoms): 208 to 470 s each on 16 vCPUs (AMD EPYC, Intel Xeon).", "r²SCAN response to a field in VASP, 4 runs (98 to 103 atoms): 832 to 1,337 s each on 16 vCPUs (AMD EPYC, Intel Xeon).", "r²SCAN response to a field in VASP (again, by damped steps, as the Born charges had missed their sum rule) (103 atoms): 1,535 s on 16 vCPUs (AMD EPYC).", "r²SCAN+rVV10 force constants in VASP, 4 runs (98 to 103 atoms): 454 to 701 s each on 16 vCPUs (AMD EPYC, Intel Xeon).", "r²SCAN+rVV10 elastic constants in VASP, 6 runs (98 to 103 atoms): 600 to 706 s each on 16 vCPUs (AMD EPYC, Intel Xeon).", "HSE06 levels in VASP, 4 runs (98 to 103 atoms): 85 to 200 s each on 16 vCPUs (AMD EPYC, Intel Xeon).", "r²SCAN optical spectrum in VASP, 4 runs (98 to 103 atoms): 466 to 618 s each on 16 vCPUs (AMD EPYC, Intel Xeon)."]}